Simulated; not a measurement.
{"formula": "Rb3CeSm3S8", "space_group": "R-3m", "property": "orbital make-up of the electronic states", "method": {"name": "r²SCAN+rVV10, with Löwdin's projections of the states", "program": "our DFT code", "known_error": "In our tests on 61 crystals, our DFT code and VASP agreed within 0.05 eV on a centre and 1 point on a share nine times in ten, but another choice of orbitals often changes a share by 10 to 60% of itself, and typically moves a centre by 0.1 eV, or by 0.3 for an early metal's d and 0.7 for a metal's p."}, "notes": ["Our DFT code projects the states on free atoms' orbitals, made orthogonal by Löwdin's method, and our own script averages over energy, so counts and shares are approximate.", "A shell's centre is the mean energy of the middle 80% of its filled states, over all its element's atoms, and its marks are the means around their 10% and 90% points. Its count includes its share of the bonds, so a formally empty shell has one too.", "Energies are from the valence-band top, and states are counted down to −12 eV, or −17 for Rb 4p, Ce 5d, Sm 5d and S 3p. A shell may have gaps between its marks, so its centre is a mean and needn't be a level. Weight in a distant band can pull a mark far out, and the centre too.", "The shares of the highest filled and the lowest empty state are means over any states that are degenerate with them. Those within 0.3 eV can differ, since a flatter band nearby can outweigh that state.", "The rest of the states lies in shells that aren't named, such as most elements' outer s, or in no orbital, as between the atoms. Most metals' empty p shells aren't projected on, so their neighbours' counts and shares take in part of that weight.", "The d shells of Ce and Sm are wide enough to take in part of the neighbours' states, so their weight in the filled states can be too high.", "These states are calculated without spin–orbit coupling, which would split Ce 4f and Rb 4p.", "The remaining notes are on the crystal's structure and ground state.", "Sm is calculated as trivalent, with its 4f electrons held in the core, so their moment and levels are left out. Its PAW file is pslibrary's, regenerated with an added f projector that was set by agreement with VASP.", "r²SCAN leaves the 4f electron of trivalent Ce at the Fermi level, which can make an insulator a metal. A partly filled 4f shell has several states in r²SCAN, and a calculation can end in one that is up to 0.1 eV per atom above the lowest. Sm's empty 4f level may really lie below the conduction band, and narrow the gap.", "The gap in r²SCAN+rVV10 is typically 20 to 30% too narrow, by our tests."], "caution": "The crystal's structure or ground state is in some doubt; see the notes after the results.", "values": {"filled_shells": {"Rb 4p": {"electrons_per_atom": 6.0, "centre_eV": -9.8, "lower_mark_eV": -10.3, "upper_mark_eV": -9.6}, "Ce 5d": {"electrons_per_atom": 2.1, "centre_eV": null, "lower_mark_eV": null, "upper_mark_eV": -1.0}, "Ce 4f": {"electrons_per_atom": 1.0, "centre_eV": -0.48, "lower_mark_eV": -1.4, "upper_mark_eV": -0.2}, "Sm 5d": {"electrons_per_atom": 1.8, "centre_eV": null, "lower_mark_eV": null, "upper_mark_eV": -0.9}, "S 3p": {"electrons_per_atom": 4.8, "centre_eV": -1.16, "lower_mark_eV": -2.1, "upper_mark_eV": -0.3}}, "shares_within_0.3_eV_of_the_valence_band_top_percent": {"S 3p": 89, "Ce 4f": 7, "Sm 5d": 1, "the rest": 3}, "shares_within_0.3_eV_of_the_conduction_band_bottom_percent": {"Ce 4f": 95, "S 3p": 2, "Sm 5d": 2, "the rest": 1}, "shares_of_the_highest_filled_state_percent": {"S 3p": 89, "Ce 4f": 10, "the rest": 2}, "shares_of_the_lowest_empty_state_percent": {"Ce 4f": 99, "Sm 5d": 1}}, "structure": {"cell": {"a": 8.202, "c": 23.118}, "sites": [["Rb", "9d", 0.5, 0, 0.5], ["Ce", "3a", 0, 0, 0], ["Sm", "9e", 0.5, 0, 0], ["S", "6c", 0, 0, 0.268], ["S", "18h", 0.1628, 0.8372, 0.0636]], "relaxed_in": "r²SCAN+rVV10", "starting_structure": "a calculated one from the Alexandria database"}, "ground_state": {"method": "r²SCAN+rVV10", "program": "our DFT code", "energy_above_hull_meV_per_atom": 27, "magnetic_order_without_the_4f_moments_of_Sm": "none"}, "notes_on_the_results": {"notes": ["Part of Ce 5d lies far down, among the s bands, which pull its lower mark down to −11.1 eV, and can pull its centre too, which comes out at −2.86 eV, so neither is given as a value.", "Part of Sm 5d lies far down, among the s bands, which pull its lower mark down to −10.6 eV, and can pull its centre too, which comes out at −2.43 eV, so neither is given as a value.", "The highest energy at which Rb 4p holds most of the states is −9.40 eV, and the next band begins 6.55 eV above that.", "The remaining notes are on the crystal's structure and ground state.", "Its Ce comes out tetravalent, with no moment, which is doubtful in a compound without N, O, F or Cl: in our tests Ce was trivalent in all 30 such compounds that had a gap and a measured structure, though most of their formulas ask for that. So the real crystal, if it exists, may have moments on Ce, and then a narrower gap or none, whatever the method's usual error."]}, "run_times": {"this_property": ["Our DFT code, r²SCAN+rVV10 single point with density of states (15 atoms, 4×4×4 k-mesh, 8×8×8 k-mesh for the density of states): 24 s on 16 vCPUs (AMD EPYC)."]}}